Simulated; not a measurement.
{"formula": "MgV4O10", "space_group": "P-1", "property": "magnetic ordering temperature, exchange couplings and magnons", "method": {"name": "r²SCAN+U (U = 1 eV on V) fit to collinear orders' energies, with a classical Monte Carlo", "program": "The DFT code and UppASD 6.0.2", "known_error": "On oxides and fluorides with a U it was mostly too low, and came within a quarter of the measured ordering temperature for 7 of 9 in our first test but only 1 of 11 in a second, where it gave 0.1 to 2 times the measured one, and it was far too high for a ferromagnetic iodide."}, "notes": ["These values belong to the calculated collinear order, which may well not be the real one, and another order would have others.", "The couplings are from the energies of collinear orders, with the relaxed crystal held. 23 runs were made, in cells of up to 30 atoms. The k-meshes have 30 to 60 points.", "The Curie–Weiss temperature is much rougher than an ordering temperature, and can have the wrong sign where couplings compete.", "A coupling's neighbours are the number of such pairs that an atom of its first site has, on average.", "With the same couplings, quantum spins S would have mean-field and Curie–Weiss temperatures (S + 1)/S times as large as these classical ones.", "With a U the couplings and magnons may still be too strong. Classical spins order too low, which can hide that in the temperature.", "An element's sites are numbered as they come in the structure.", "The remaining notes are on the crystal's structure and ground state.", "r²SCAN+U can choose the wrong magnetic order, or give one to a crystal that really has none.", "A U can give moments to a compound with one d electron that really has none, as it does the metal SrVO₃, and VO₂, whose ions really pair."], "caution": "Some of these results are doubtful; see the notes after them.", "values": {"curie_temperature_K": null, "mean_field_temperature_K": 26, "curie_weiss_temperature_K": 26, "model_keeps_the_order": true, "magnon_bandwidth_meV": 27, "mean_spins_with_what_they_induce_μB": {"V1": 1.0}, "chief_couplings": [{"pair": "V1–V1", "distance_Å": 2.96, "neighbours": 1, "J_meV": 4.56}, {"pair": "V1–V1", "distance_Å": 4.95, "neighbours": 2, "J_meV": 0.07}, {"pair": "V1–V1", "distance_Å": 5.17, "neighbours": 1, "J_meV": 0.32}, {"pair": "V1–V1", "distance_Å": 5.27, "neighbours": 1, "J_meV": 1.08}, {"pair": "V1–V1", "distance_Å": 5.27, "neighbours": 2, "J_meV": 0.28}, {"pair": "V1–V1", "distance_Å": 5.46, "neighbours": 1, "J_meV": 0.26}, {"pair": "V1–V1", "distance_Å": 5.96, "neighbours": 1, "J_meV": 0.04}, {"pair": "V1–V1", "distance_Å": 6.31, "neighbours": 1, "J_meV": -0.03}, {"pair": "V1–V1", "distance_Å": 6.58, "neighbours": 2, "J_meV": -0.18}, {"pair": "V1–V1", "distance_Å": 6.9, "neighbours": 1, "J_meV": 0.05}]}, "structure": {"cell": {"a": 4.946, "b": 5.268, "c": 7.766, "alpha": 101.8, "beta": 108.23, "gamma": 99.89}, "sites": [["Mg", "1a", 0, 0, 0], ["V", "2i", 0.1553, 0.5965, 0.2072], ["V", "2i", 0.3328, 0.7756, 0.6814], ["O", "2i", 0.057, 0.7481, 0.7789], ["O", "2i", 0.1462, 0.354, 0.9536], ["O", "2i", 0.1866, 0.7742, 0.4499], ["O", "2i", 0.388, 0.9419, 0.1872], ["O", "2i", 0.4772, 0.5123, 0.6943]], "relaxed_in": "r²SCAN+U (U = 1 eV on V)", "starting_structure": "a calculated one from the Materials Project"}, "ground_state": {"method": "r²SCAN+U", "program": "dft", "energy_above_hull_meV_per_atom": 17, "magnetic_order": "ferromagnetic", "kind_of_order_is_decided_in_this_method": false}, "notes_on_the_results": {"notes": ["They are fitted to E = −Σ J e·e over pairs of unit vectors, so a positive J favours parallel spins. There are 11 couplings, out to 6.9 Å, which take in those of longer bonds. Of the couplings, 1 is too small to tell from none, and taken as none. The fit has no separate term for 2 bonds within that reach. The fit misses the energies by 0.03 meV per spin, where those energies span 6.7 meV per spin.", "All of one atom's couplings add up to: V1 +6.60 meV.", "This order isn't quite stable in the model, but cooling it in UppASD finds nothing that is lower by a thousandth of its energy.", "In a classical Monte Carlo (UppASD) it orders at 9.4 K, against 26 K in mean field. In one direction the order has next to no stiffness, so the Monte Carlo's figure depends much on the shape of the sample that was simulated, and isn't given as a value.", "The magnons are from linear spin-wave theory without anisotropy, and some spins twist almost freely, at least in one direction, so no stiffness is given for the long waves.", "The remaining notes are on the crystal's structure and ground state.", "Learned potentials relaxed some other structures of this formula and put them higher, and DFT didn't calculate them, so one may still be lower.", "The magnetic order is undecided, since the lowest states are too close to rank with confidence.", "The gap depends on the order: in r²SCAN+U and on the same k-points, another state, with opposed spins and no net moment, has a gap that is 0.22 eV wider."]}, "run_times": {"this_property": ["r²SCAN+U single point, 23 runs (spin-polarised): from 7 s (15 atoms, 60 k-points) to 25 s (30 atoms, 36 k-points) on 16 vCPUs, summing to 5.2 min.", "UppASD, classical Heisenberg Monte Carlo temperature scan with the model's ground state and spin waves (2 spins and 13 couplings per cell, supercells of some thousands of spins): 18 s on 16 vCPUs (Intel Xeon).", "Together these used 87 vCPU-minutes."]}}